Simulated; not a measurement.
{"formula": "Hf3ZrBi4", "space_group": "Pmmn", "property": "orbital make-up of the electronic states", "method": {"name": "r²SCAN+rVV10, with Löwdin's projections of the states", "program": "our DFT code", "known_error": "In our tests on 61 crystals, our DFT code and VASP agreed within 0.05 eV on a centre and 1 point on a share nine times in ten, but another choice of orbitals often changes a share by 10 to 60% of itself, and typically moves a centre by 0.1 eV, or by 0.3 for an early metal's d and 0.7 for a metal's p."}, "notes": ["Our DFT code projects the states on free atoms' orbitals, made orthogonal by Löwdin's method, and our own script averages over energy, so counts and shares are approximate.", "A shell's centre is the mean energy of the middle 80% of its filled states, over all its element's atoms, and its marks are the means around their 10% and 90% points. Its count includes its share of the bonds, so a formally empty shell has one too.", "Energies are from the Fermi level, and states are counted down to −17 eV. A shell may have gaps between its marks, so its centre is a mean and needn't be a level. Weight in a distant band can pull a mark far out, and the centre too.", "Densities of states are of both spins, and are converged to about 5%, except beside narrow peaks and in dips. Those at the Fermi level are averaged over about 0.1 eV, so beside a steep edge they take in its tail.", "The rest of the states lies in shells that aren't named, such as most elements' outer s, or in no orbital, as between the atoms. Most metals' empty p shells aren't projected on, so their neighbours' counts and shares take in part of that weight.", "These states are calculated without spin–orbit coupling, which would split Bi 6p and Hf 5d."], "structure": {"origin_choice": 2, "cell": {"a": 5.432, "b": 10.864, "c": 6.956}, "sites": [["Hf", "2a", 0.25, 0.25, 0.1261], ["Hf", "4e", 0.25, 0.5002, 0.8715], ["Zr", "2b", 0.25, 0.75, 0.1343], ["Bi", "2a", 0.25, 0.25, 0.6854], ["Bi", "2b", 0.25, 0.75, 0.688], ["Bi", "4e", 0.25, 0.0018, 0.3129]], "relaxed_in": "r²SCAN+rVV10", "starting_structure": "a calculated one from the Alexandria database"}, "values": {"filled_shells": {"Hf 5d": {"electrons_per_atom": 3.0, "centre_eV": -1.66, "lower_mark_eV": -6.1, "upper_mark_eV": -0.3}, "Zr 4d": {"electrons_per_atom": 3.1, "centre_eV": -1.57, "lower_mark_eV": -5.4, "upper_mark_eV": -0.3}, "Bi 6s": {"electrons_per_atom": 1.7, "centre_eV": -10.82, "lower_mark_eV": -11.8, "upper_mark_eV": -6.4}, "Bi 6p": {"electrons_per_atom": 3.4, "centre_eV": -2.54, "lower_mark_eV": -4.6, "upper_mark_eV": -0.7}}, "states_at_the_fermi_level_per_eV_per_atom": 0.58, "mean_states_per_eV_per_atom_in_ranges_from_the_fermi_level": {"−1.5 to 0 eV": 0.94, "−0.3 to 0 eV": 0.65, "0 to 0.3 eV": 0.48, "0 to 1.5 eV": 0.4}, "shares_at_the_fermi_level_percent": {"Hf 5d": 47, "Bi 6p": 29, "Zr 4d": 16, "Bi 6s": 3, "the rest": 6}, "states_at_the_fermi_level_per_eV_per_atom_of_its_element": {"Hf 5d": 0.72, "Zr 4d": 0.72, "Bi 6s": 0.029, "Bi 6p": 0.34}}, "ground_state": {"method": "r²SCAN+rVV10", "program": "our DFT code", "energy_above_hull_meV_per_atom": 50, "magnetic_order": "none"}, "notes_on_the_results": {"notes": ["Within 1.5 eV of the Fermi level the density of states, per eV and atom and averaged over about 0.1 eV, is highest (1.66) at −0.75 eV. It stays above half of that from −1.33 to −0.53 eV. Within 1.5 eV of the Fermi level it is lowest (0.24) at +1.15 eV."]}, "run_times": {"this_property": ["Our DFT code, r²SCAN+rVV10 single point with density of states (16 atoms, 140 k-points, 720-point k-mesh for the density of states): 2.3 min on 16 vCPUs (Intel Xeon)."]}}